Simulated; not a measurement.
{"material": "amorphous Ge₂₃Te₆₀Se₁₇", "family": "infrared chalcogenide glasses", "design": {"base": "Te", "second": "Ge", "second_percent": 23, "third": "Se", "third_percent": 17, "fourth": null, "fourth_percent": 0}, "nominal_atomic_percent": {"Ge": 23.0, "Se": 17.0, "Te": 60.0}, "method": "One cell of this glass, which learned potentials quenched from the melt and DFT then relaxed. One cell's values scatter about the glass's. The melts were cooled under a load, which was chosen to bring six trial glasses near their measured densities. So fast a quench leaves more disorder than a real glass has, and the composition may really crystallise or unmix. VASP then calculated the cells in r²SCAN+rVV10 at one k-point, without spin. A cell counts as relaxed if no force is over 0.15 eV/Å. A learned potential proposes how the ions follow a strain or a field, and directions in which it slides are pinned. That can leave one cell's modulus a fifth too high. The moduli are Voigt's averages, an upper bound. Neighbours are counted within 0.4 Å of the sum of their covalent radii but not across four-membered rings, and their means are over the atoms. The mean bond length averages each kind of bond's median. The formation energy is from the elements' crystals and molecules, whose runs had their own cutoff and k-meshes, with no correction. The electrons' responses are plain r²SCAN's. The spectrum is of independent electrons on a finer mesh, with the empty bands raised by HSE06's shift. Tauc's line is fitted where α is 100,000 to 400,000 per cm. The index is at 1550 nm, from that spectrum alone. The index leaves out the defects' absorption, below the Tauc gap or under 0.25 eV in r²SCAN. A nearly gapless cell's index can be a fifth from the others'.", "check_against_measurements": {"summary": "Against measurements on chalcogenide films and glasses, this method's mean error, and its root-mean-square error in a change, were: density 3% low and 4% (32 cases, and 1 with no value); Young's modulus 14% low and 20% (32 cases); index 7% high and 11% (18 cases); dielectric constant κ 4% high and 24% (8 cases, and 2 with no value); Tauc gap 22% low and 29% (27 cases). Over amorphous materials of all sorts, they were 1% high and 2% for 50 bond lengths, and 1% high and 13% for 53 coordination numbers. Between like materials the Tauc gap did no better than predicting no change. There were too few cases to judge dielectric constant κ. No formation energy or thermal conductivity was compared.", "properties": {"density": {"bar": "met", "least_change_taken_as_resolved": "10%"}, "Young's modulus": {"bar": "missed, with an error in a change of 20%, against a bar of 13% and 44% for predicting no change", "least_change_taken_as_resolved": "22%"}, "refractive index": {"bar": "missed, with an error in a change of 11%, against a bar of 3.5% and 22% for predicting no change", "least_change_taken_as_resolved": "13%"}, "mean bond length": {"bar": "missed, with an error in a change of 2.7% among films, against a bar of 2% and 22% for predicting no change", "least_change_taken_as_resolved": "4%"}, "mean coordination number": {"bar": "missed, with an error in a change of 13% (15% among films), against a bar of 10% and 69% for predicting no change", "least_change_taken_as_resolved": "17%"}}, "failed": {"Tauc gap, between like materials": "an error in a change of 29%, against a bar of 9% and 24% for predicting no change"}}, "atoms_in_the_cell": {"Ge": 23, "Se": 17, "Te": 60}, "density_g_per_cm3": 5.188, "youngs_modulus_gpa": 20.07, "mean_coordination": 2.54, "mean_bond_length_angstrom": 2.634, "formation_energy_ev_per_atom": 0.012, "bulk_modulus_gpa": 15.137, "shear_modulus_gpa": 7.846, "failures": [], "structure_from_the_learned_potential": {"cubic_cell_side_angstrom": 14.999, "positions_angstrom": {"Ge": [[8.023, 12.091, 4.455], [2.569, 3.369, 0.768], [11.571, 10.109, 4.379], [12.468, 3.315, 6.637], [12.37, 7.931, 11.277], [3.27, 8.475, 6.336], [1.101, 6.325, 1.516], [7.421, 7.511, 0.245], [4.929, 9.282, 9.47], [6.281, 4.029, 4.088], [3.158, 10.778, 12.06], [10.094, 8.759, 8.485], [8.886, 4.67, 5.757], [2.977, 2.139, 3.29], [10.973, 2.859, 0.082], [9.191, 10.533, 1.209], [3.402, 14.464, 14.182], [14.816, 7.856, 13.641], [1.807, 12.042, 5.922], [14.143, 2.284, 1.688], [0.581, 13.494, 13.098], [0.477, 8.252, 4.388], [10.297, 4.632, 9.428]], "Se": [[10.34, 8.947, 2.507], [14.772, 7.859, 11.24], [2.264, 14.925, 12.133], [3.266, 8.64, 11.026], [12.437, 3.997, 1.557], [8.824, 3.863, 0.143], [6.059, 8.274, 2.068], [5.975, 4.263, 1.741], [2.197, 6.771, 5.1], [14.138, 7.229, 2.783], [11.538, 2.726, 8.783], [4.709, 12.3, 10.889], [0.66, 2.108, 14.899], [8.68, 8.193, 10.307], [8.309, 9.469, 14.254], [7.215, 6.094, 4.829], [7.256, 11.468, 2.264]], "Te": [[4.294, 10.605, 14.393], [5.069, 7.317, 7.807], [1.349, 9.85, 7.681], [11.346, 5.429, 5.454], [0.907, 2.802, 11.118], [9.26, 0.112, 10.819], [13.119, 14.832, 1.513], [11.743, 10.483, 11.474], [4.17, 11.566, 8.378], [11.176, 6.817, 13.324], [14.789, 0.35, 4.934], [9.276, 8.498, 6.046], [9.588, 4.347, 11.909], [14.13, 12.618, 5.622], [5.727, 0.656, 2.239], [5.669, 6.17, 13.766], [10.515, 12.627, 4.447], [4.427, 6.3, 1.79], [13.71, 11.491, 3.071], [7.339, 10.434, 6.397], [1.732, 8.667, 0.132], [4.551, 1.741, 14.795], [11.726, 2.528, 12.614], [11.472, 10.92, 8.741], [14.971, 4.098, 6.963], [8.399, 2.503, 4.369], [3.097, 0.984, 7.554], [5.586, 12.993, 13.779], [7.902, 13.543, 9.069], [7.072, 10.153, 10.719], [4.059, 3.518, 5.317], [10.908, 12.125, 14.973], [13.159, 14.518, 12.991], [8.034, 4.597, 8.209], [6.589, 5.867, 11.053], [2.242, 4.773, 12.937], [4.462, 4.065, 10.64], [1.478, 13.338, 0.556], [11.89, 6.819, 8.862], [14.007, 8.872, 6.425], [1.534, 13.973, 8.611], [12.625, 8.92, 14.556], [4.256, 13.34, 2.534], [14.982, 4.966, 9.558], [0.4, 3.187, 3.789], [7.162, 1.097, 12.416], [2.855, 14.813, 4.826], [9.248, 14.257, 14.732], [6.431, 14.091, 5.209], [0.606, 11.242, 11.807], [1.729, 10.529, 3.536], [10.508, 0.799, 1.745], [5.39, 1.467, 10.3], [8.156, 0.391, 6.939], [9.457, 6.13, 1.326], [11.998, 1.136, 5.332], [4.353, 10.155, 4.676], [14.453, 0.876, 8.972], [14.732, 5.316, 14.261], [12.824, 14.066, 10.262]]}}, "structure_relaxed_by_dft": {"cubic_cell_side_angstrom": 15.059, "positions_angstrom": {"Ge": [[8.282, 11.803, 4.314], [2.657, 3.371, 0.901], [11.85, 9.817, 4.204], [12.424, 3.201, 7.033], [12.412, 8.417, 11.269], [3.404, 8.43, 6.329], [1.096, 6.225, 1.532], [7.531, 7.649, 0.057], [4.968, 9.54, 9.533], [6.194, 4.087, 4.028], [3.249, 10.889, 12.293], [10.228, 8.924, 8.356], [8.742, 4.415, 5.933], [2.661, 2.325, 3.384], [10.845, 2.921, 0.033], [9.487, 10.514, 0.904], [3.505, 14.725, 14.338], [14.836, 7.917, 13.722], [2.013, 11.983, 5.653], [14.08, 2.327, 1.806], [0.715, 13.732, 13.294], [0.513, 8.222, 4.408], [10.04, 4.821, 9.283]], "Se": [[10.25, 8.839, 2.363], [14.818, 8.197, 11.36], [2.362, 0.13, 12.299], [3.371, 8.81, 11.141], [12.342, 3.983, 1.567], [8.658, 3.784, 0.342], [6.373, 8.443, 2.016], [5.789, 4.506, 1.715], [2.189, 6.721, 5.208], [14.219, 7.16, 2.813], [11.554, 2.877, 9.203], [4.9, 12.448, 11.447], [0.614, 2.155, 0.074], [8.661, 8.289, 10.022], [8.407, 9.588, 14.048], [7.238, 6.016, 4.972], [7.746, 11.721, 1.977]], "Te": [[4.222, 10.583, 14.702], [5.127, 7.422, 8.011], [1.621, 10.038, 7.618], [11.22, 5.238, 5.809], [0.994, 2.893, 11.239], [8.941, 14.746, 10.905], [12.991, 14.955, 1.944], [11.444, 10.919, 11.299], [4.133, 11.618, 8.226], [11.24, 7.059, 13.19], [14.705, 0.27, 5.066], [9.549, 8.343, 5.913], [9.379, 4.414, 11.895], [14.303, 12.549, 5.553], [6.174, 0.192, 2.77], [5.603, 6.487, 13.77], [10.74, 12.241, 4.848], [4.514, 6.72, 1.841], [13.908, 11.476, 2.986], [7.335, 9.995, 5.973], [1.781, 8.581, 0.133], [4.774, 1.747, 0.111], [11.581, 2.733, 12.63], [11.126, 11.335, 8.568], [14.89, 4.215, 7.176], [8.297, 2.482, 4.158], [3.301, 0.498, 7.274], [5.541, 12.97, 14.081], [7.188, 14.005, 8.932], [7.187, 10.29, 10.688], [4.038, 3.531, 5.332], [11.343, 11.988, 14.782], [13.4, 14.766, 13.085], [7.725, 3.539, 8.192], [6.573, 6.03, 11.13], [2.186, 4.894, 13.038], [4.444, 4.192, 10.839], [1.697, 13.544, 0.708], [12.121, 7.23, 8.973], [14.165, 8.927, 6.422], [1.561, 14.012, 8.709], [12.684, 8.803, 14.868], [4.556, 13.097, 2.07], [15.041, 5.091, 9.749], [0.195, 3.283, 3.941], [6.972, 0.861, 12.602], [2.708, 14.892, 4.577], [9.664, 14.135, 14.227], [6.653, 13.717, 5.11], [0.722, 11.48, 12.004], [1.797, 10.421, 3.399], [10.37, 0.652, 1.432], [5.525, 1.701, 10.357], [7.693, 0.877, 6.846], [9.449, 6.133, 1.153], [11.964, 0.996, 5.722], [4.474, 9.848, 4.433], [14.639, 0.971, 9.13], [14.731, 5.351, 14.321], [13.038, 14.147, 10.442]]}}, "run_times": ["melt and quench on a learned NEP in LAMMPS, and an anneal on PET-MAD-S 1.6, 6 runs (100 atoms): 1,023 to 1,561 s each on 4 vCPUs (AMD EPYC).", "r²SCAN+rVV10 relaxation in VASP, 6 runs (100 atoms): 924 to 3,063 s each on 16 vCPUs (AMD EPYC, Intel Xeon).", "r²SCAN response to a field in VASP, 2 runs (100 atoms): 3,524 to 11,043 s each on 16 vCPUs (AMD EPYC).", "r²SCAN+rVV10 force constants in VASP, 2 runs (100 atoms): 782 to 824 s each on 16 vCPUs (AMD EPYC).", "r²SCAN+rVV10 elastic constants in VASP, 6 runs (100 atoms): 967 to 1,757 s each on 16 vCPUs (AMD EPYC, Intel Xeon).", "HSE06 levels in VASP, 4 runs (100 atoms): 238 to 324 s each on 16 vCPUs (AMD EPYC).", "r²SCAN optical spectrum in VASP, 4 runs (100 atoms): 603 to 1,152 s each on 16 vCPUs (AMD EPYC).", "r²SCAN response to a field in VASP, with no result, 2 runs: 134 to 8,214 s each on 16 vCPUs (AMD EPYC)."]}